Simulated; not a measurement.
{"formula": "BaNb2O6", "space_group": "Pbam", "property": "point defect", "of": {"defect": "W on Nb's site"}, "method": {"name": "DD-RSH-CAM supercell at one k-point, with the atoms held where r²SCAN left them after a search in PBEsol, and corrected for its size", "program": "VASP 6.6.1, with our DFT code for the band gap and the permittivities, and pydefect 0.10.1 for the correction", "known_error": "Seventeen donors' levels were 0.19 eV from measured ones on average, but the six deeper than 0.1 eV were 0.4 off and the worst 1.7."}, "notes": ["Charges from +1 to −3 were calculated, in a supercell of 72 atoms whose images lie 9.9 Å apart. There, at one mean-value k-point, away from Γ, VASP relaxed 16 defect structures with PBEsol, and then, with r²SCAN, the best at each charge that the defect held. A relaxation stops, often at its first step in the second functional, once it is predicted to gain under 4 meV more in the first or 8 meV in the second, and that gain is counted. One that runs out of steps may have up to 50 meV left. The size correction (after Kumagai and Oba) uses a static permittivity of 17 to over 200 by axis.", "The remaining notes are on the crystal's structure and ground state.", "A measured crystal that otherwise matches it is reported with a distortion to a lower symmetry, which the calculated one lacks.", "In a wide-gap oxide of Ti, V, Nb, Ta, Mo or W, the gap in r²SCAN is typically 0 to 15% below the measured edge of absorption, by our tests."], "caution": "Some of these results are doubtful; see the notes after them.", "values": {"stable_charges": null, "transition_levels": null}, "structure": {"cell": {"a": 6.13, "b": 10.47, "c": 3.897}, "sites": [["Ba", "2a", 0, 0, 0], ["Nb", "4h", 0.0447, 0.3483, 0.5], ["O", "4g", 0.0925, 0.3483, 0], ["O", "4h", 0.1136, 0.8048, 0.5], ["O", "4h", 0.1955, 0.5397, 0.5]], "relaxed_in": "r²SCAN", "starting_structure": "a measured one from the Crystallography Open Database"}, "ground_state": {"method": "r²SCAN", "program": "our DFT code", "energy_above_hull_meV_per_atom": 0, "magnetic_order": "none"}, "notes_on_the_results": {"notes": ["VASP then ran DD-RSH-CAM on five of the defect's structures and on the perfect cell, with the atoms held. Those are the states that were stable in r²SCAN or might become so, and the hybrid hasn't tested any other charge. The valence-band top is the perfect cell's highest level, moved by r²SCAN's step from its k-point to the true top, and the gap of 5.1 eV is DD-RSH-CAM's by our DFT code. DD-RSH-CAM's share of exact exchange falls from 100% at short range to 21% at long range, which is the inverse of the crystal's electronic permittivity, and is half way between at 0.3 Å. Where a band edge is made of d levels whose shell isn't full, DD-RSH-CAM's gap can be far too wide: by 1 to 3 eV in the monoxides from MnO to NiO (Liu et al., 2020, J. Phys.: Condens. Matter 32, 015502). In our tests it is 0.7 eV too wide in TiO₂, whose shell is empty, and in LiCoO₂, whose cobalt has no moment, it is 6.5 eV where HSE06 gives 4.2.", "Its levels in DD-RSH-CAM aren't settled, since at a charge of −3 a carrier has a wide orbital, which in so small a cell gains up to 0.4 eV too much by exchange with itself.", "Counting from the valence-band top, the study from r²SCAN's energies, in HSE06's gap of 4.1 eV, has (+1/0) at 3.54 eV. That puts (+1/0) 0.54 eV below HSE06's conduction-band bottom. That study's energy at a charge of 0 isn't plain r²SCAN's, whose self-interaction tends to spread a carrier. The trapped electron's energy is taken from its orbital, as calculated in the same structure without that carrier. Not all of that study's levels are settled.", "These further numbers aren't settled. By DD-RSH-CAM's own states, at +1, 0, −1 and −3, (+1/0) lies 1.01 eV below the conduction-band bottom, (0/−1) lies 0.66 eV below the conduction-band bottom and (−1/−3) lies 0.42 eV below the conduction-band bottom. The energy of so spread an electron depends on the cell. At its one k-point, the perfect crystal's lowest empty level lies 0.06 eV above the conduction-band bottom, and the electron gains up to 0.37 eV by exchange with itself.", "The remaining notes are on the crystal's structure and ground state.", "The crystal's relaxation began in space group P2_1/c with 18 atoms in the primitive cell, and ended within 0.03 Å of the higher symmetry of space group Pbam."]}, "run_times": {"this_property": ["Our DFT code, r²SCAN DFPT permittivity and Born charges with their ground state (18 atoms, 36 k-points, 36-point k-mesh for the density and further k-points of its own for the field's response): 19 s on 16 vCPUs (AMD EPYC).", "Our DFT code, RPA@r²SCAN dielectric matrix at one q-point with its ground state (18 atoms, 4 k-points, 1,043 empty bands, 150 eV screening cutoff): 29 s on 16 vCPUs (AMD EPYC).", "Our DFT code, DD-RSH-CAM single point (18 atoms, 30 k-points): 44 s on 16 vCPUs (AMD EPYC).", "Our DFT code, DD-RSH-CAM's screened stand-in single point with band energies (18 atoms, 30 k-points, bands at 3 k-points): 74 s on 16 vCPUs (AMD EPYC).", "Our DFT code, r²SCAN single point (18 atoms, 36 k-points): 12 s on 4 vCPUs (AMD EPYC).", "Our DFT code, r²SCAN single point (18 atoms, 150 k-points): 9 s on 16 vCPUs (AMD EPYC).", "Our DFT code, HSE06 single point with band energies (18 atoms, 30 k-points, bands at 3 k-points): 81 s on 16 vCPUs (Intel Xeon).", "Our DFT code, r²SCAN single point with band energies (18 atoms, 84 k-points, bands at 4 k-points): 15 s on 4 vCPUs (AMD EPYC).", "Our DFT code, r²SCAN DFPT Γ-point phonons, permittivity and Born charges with their ground state (18 atoms, 36 k-points, 36-point k-mesh for the density and further k-points of its own for the field's response): 37 s on 16 vCPUs (AMD EPYC).", "Our DFT code, r²SCAN DFPT Γ-point phonons with their ground state (18 atoms, 150 k-points): 2.1 min on 16 vCPUs (Intel Xeon).", "pydefect, finite-size charge corrections, 29 runs: 2 to 5 s each on 4 vCPUs, summing to 89 s.", "Its runs, timed or not, include those on the perfect crystal, and the semilocal search for the defect's structures."]}}